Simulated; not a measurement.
{"formula": "Ag2Ti4O9", "space_group": "C2/m", "property": "point defect", "of": {"defect": "Sr on Ag's site", "site": ["Ag", "4i", 0.0597, 0, 0.1585]}, "method": {"name": "r²SCAN supercell at one k-point, searched from several starting structures in PBEsol, corrected for its size, and set against HSE06's band edges", "program": "VASP 6.6.1, with our DFT code for the band edges and the permittivity, and pydefect 0.10.1 for the correction", "known_error": "Twenty donors' levels were 0.15 eV from measured ones on average, but the seven deeper than 0.1 eV were 0.4 off and the worst 1.4; formation energies were 0.5 eV off for Schottky and Frenkel pairs, nearly all in halides, and a like calculation of neutral oxygen vacancies was 0.8 eV off."}, "notes": ["Charges from +1 to −1 were calculated, in a supercell of 90 atoms whose images lie 10.4 Å apart. There, at one mean-value k-point, away from Γ, VASP relaxed nine defect structures with PBEsol, and then, with r²SCAN, the best at each charge that the defect held. A relaxation stops, often at its first step in the second functional, once it is predicted to gain under 4 meV more in the first or 8 meV in the second, and that gain is counted. One that runs out of steps may have up to 50 meV left. The size correction (after Kumagai and Oba) uses a static permittivity of 14 to 24 by axis. Of two sites it is on the one that is lowest at a charge of +1, by 0.48 eV in PBEsol. Its other charges were started only there, and on another site its levels may differ.", "Only the nearest neighbours are listed, so longer bonds may be left out. In such a compound of Ti, HSE06's gap may be too wide as well as too narrow, and the levels' depths err with it. The edges' error also passes into the formation energies of charged states, and of those with a shallow or localised carrier.", "The remaining notes are on the crystal's structure and ground state.", "r²SCAN puts Cu's and Ag's filled d levels too high, so such a compound's gap is typically 0.8 to 1.5 eV too narrow, and can close."], "caution": "Some of these results are doubtful; see the notes after them.", "structure": {"cell": {"a": 17.57, "b": 3.721, "c": 12.132, "beta": 110.14}, "sites": [["Ag", "4i", 0.0187, 0, 0.3801], ["Ag", "4i", 0.0597, 0, 0.1585], ["Ti", "4i", 0.2564, 0, 0.8363], ["Ti", "4i", 0.3017, 0, 0.6086], ["Ti", "4i", 0.3454, 0, 0.3821], ["Ti", "4i", 0.3853, 0, 0.1445], ["O", "4i", 0.1439, 0, 0.8436], ["O", "4i", 0.1873, 0, 0.6332], ["O", "4i", 0.229, 0, 0.4209], ["O", "4i", 0.2709, 0, 0.2057], ["O", "4i", 0.3188, 0, 0.9817], ["O", "4i", 0.3437, 0, 0.7665], ["O", "4i", 0.3881, 0, 0.5509], ["O", "4i", 0.4306, 0, 0.3354], ["O", "4i", 0.4813, 0, 0.1366]], "relaxed_in": "r²SCAN", "starting_structure": "a calculated one from the Materials Cloud three-dimensional crystals database, as copied in the data set Massive Atomic Diversity"}, "values": {"host_band_gap_eV": 3.17, "stable_charges": [1, 0], "further_charges_may_be_stable": true, "transition_levels": [{"charges": "+1/0", "above_valence_band_eV": 2.75, "below_conduction_band_eV": 0.43, "kind": "electron localised at the defect"}], "formation_energy_with_fermi_level_at_valence_band_top_eV": {"+1": -1.04, "0": 1.7}, "formation_energy_with_fermi_level_in_mid_gap_eV": 0.54, "growth_for_these_energies": {"chemical_potentials_from_elements_at_0_K_eV": {"Sr": -6.98, "Ag": -0.07}, "in_equilibrium_with": ["the phases into which the crystal would decompose, in its place", "solid TiO₂ from the Materials Project", "solid Ag₃O from the Materials Project", "solid SrTiO₃ from the Materials Project"]}, "unpaired_electrons": {"+1": 0, "0": 1}, "capture_of_a_carrier": {"charge_before": 0, "captures": "hole", "zero_phonon_line_eV": 2.75, "relaxation_energy_eV": 0.65, "mean_phonon_energy_meV": 80, "huang_rhys_factor": 8.2, "classical_barrier_to_nonradiative_capture_eV": 1.68, "emission_peak_if_radiative_eV": 2.09, "emission_width_at_300_K_eV": 0.56}}, "ground_state": {"method": "r²SCAN", "program": "our DFT code", "energy_above_hull_meV_per_atom": 20, "magnetic_order": "none"}, "notes_on_the_results": {"notes": ["Aligned by the mean electrostatic potential, HSE06's valence-band top lies 0.68 eV below r²SCAN's, and its conduction-band bottom 0.56 eV above r²SCAN's, whose gap is 1.93 eV with the supercell's settings. Unless it is said below, a deep level stays put while those edges move, so its depth changes by that edge's shift.", "At the level (+1/0) the electron is localised on a single Ti (one with 6 O neighbours). Its energy is taken from the orbital that it fills, in the distorted cell with that orbital empty, since r²SCAN would spread it out, and moves with the conduction-band bottom from r²SCAN to HSE06. It isn't known whether the defect can turn negative, since no starting structure put a second electron into the first one's distortion.", "At a charge of +1, it has 8 O at 2.52 to 2.88 Å, where Ag had 4 O at 2.28 to 2.47 Å, and lies 1.0 Å off the site. At a charge of 0 the defect has the localised electron. 76% of its orbital is on one Ti, with 6% on another Ti nearby. The first Ti's 6 bonds to O, of 1.80 to 2.19 Å, change by between −0.02 and +0.13 Å.", "By these energies the crystal can't form from O₂ at 1000 K and 1 bar (−1.10 eV for O), so, of the growths that its competing phases allow, the one that needs the least of that gas is taken, whether or not it is the best. These energies put the crystal 20 meV per atom above its competing phases of other formulas, which is within the functional's error, so it is taken as level with them, which narrows the chemical potentials' range or fixes them.", "At a charge of 0 the defect can capture a hole from the valence-band top, which frees 2.75 eV. The atoms then move, by 1.5 amu^½ Å in mass-weighted distance, and give 0.65 eV to phonons, so the emission peaks at 2.09 eV. Of that relaxation, 0.21 eV is the correction for the cell's size, mostly for the ions' polarisation beyond it. The motion and its forces are only those within the cell. By the forces that set off that motion, the phonons' mean energy is 80 meV, and so the Huang–Rhys factor is 8.2. That makes the band 0.54 eV wide at half its height in the cold, and 0.56 eV at 300 K. The two states' parabolas cross 1.7 eV up, which is the classical barrier to capture without light. Any error in HSE06's gap passes into these energies. Stiff modes rule the phonons' mean energy, so the Huang–Rhys factor is a lower bound. The hole is taken from its band's edge, though by this method it first traps itself in this crystal, by 0.45 eV, which would lower the zero-phonon line by as much. In our tests in GaN, this method's emission peaks were 0.15 to 0.9 eV too low.", "By this method an electron also traps itself in the perfect crystal, by 0.26 eV, so no more than the rest of its depth binds it to the defect.", "With the Fermi level less than 1.04 eV above the valence-band top its energy is below zero, so it would form until it had pushed the Fermi level back."]}, "run_times": {"this_property": ["Our DFT code, r²SCAN single point (30 atoms, 36 k-points): 19 s on 4 vCPUs (Intel Xeon).", "Our DFT code, HSE06 single point with band energies (30 atoms, 36 k-points, bands at 2 k-points): 6.9 min on 16 vCPUs (Intel Xeon).", "Our DFT code, r²SCAN single point with band energies (30 atoms, 60 k-points, bands at 4 k-points): 11 s on 16 vCPUs (Intel Xeon).", "Our DFT code, r²SCAN DFPT Γ-point phonons, permittivity and Born charges with their ground state (30 atoms, 60 k-points, 80-point k-mesh for the field's response in a reduced basis): 2.3 h on 16 vCPUs (AMD EPYC).", "pydefect, finite-size charge corrections, 15 runs: 2 to 3 s each on 4 vCPUs (Intel Xeon), summing to 36 s.", "Its runs, timed or not, include those on the perfect crystal, and any on an element, but not those behind its hull of competing phases."]}}